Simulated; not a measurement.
{"formula": "Ba5Ta4O15", "space_group": "P-3m1", "property": "a calculation that gave no result", "of": {"calculation": "a core-hole calculation", "settings": {"element": "Ta"}}, "method": {"name": "a core-hole calculation, for the crystal as relaxed in r²SCAN", "program": "VASP 6.6.1"}, "notes": ["The remaining notes are on the crystal's structure and ground state.", "In a wide-gap oxide of Ti, V, Nb, Ta, Mo or W, the gap in r²SCAN is typically 0 to 15% below the measured edge of absorption, by our tests.", "With spin–orbit coupling a gap in r²SCAN is usually too narrow, so it needn't be nearer the real one than the gap without."], "structure": {"cell": {"a": 5.8, "c": 11.849}, "sites": [["Ba", "1a", 0, 0, 0], ["Ba", "2d", "1/3", "2/3", 0.2114], ["Ba", "2d", "1/3", "2/3", 0.5679], ["Ta", "2c", 0, 0, 0.3137], ["Ta", "2d", "1/3", "2/3", 0.8962], ["O", "3e", 0.5, 0, 0], ["O", "6i", 0.1633, 0.8367, 0.3859], ["O", "6i", 0.1689, 0.8311, 0.8093]], "relaxed_in": "r²SCAN", "starting_structure": "a measured one from the Crystallography Open Database"}, "ground_state": {"method": "r²SCAN", "program": "our DFT code", "energy_above_hull_meV_per_atom": 0, "magnetic_order": "none"}, "notes_on_the_results": {"notes": ["The electrons did not reach self-consistency."]}, "run_times": {"this_calculation": ["VASP, r²SCAN ground state with its core levels (24 atoms, 196 k-points): 2.8 min on 16 vCPUs (Intel Xeon).", "VASP, r²SCAN ΔSCF core-level binding energy from a ground state and a core-hole run (72 atoms, 2×2×2 k-mesh): 35 min on 16 vCPUs (Intel Xeon).", "VASP, r²SCAN ΔSCF core-level binding energy from a ground state and a core-hole run, with its SCF unconverged (72 atoms, 2×2×2 k-mesh): 59 min on 16 vCPUs (Intel Xeon).", "Together these used 26 vCPU-hours."]}}